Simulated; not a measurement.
{"formula": "Ta4CuP", "space_group": "P4/mcc", "property": "relaxed structure and formation energy", "method": {"name": "r²SCAN", "program": "dft", "known_error": "On alloys and other crystals with few anions or none in our tests, it missed measured formation enthalpies by 0.05 eV per atom and volumes by 1.5% on average. Its competing phases and elements may have used any of our builds. Put on one zero, their energies agreed within 0.13 meV per atom in nine of ten, but about one magnetic run in fifty ended in another state."}, "notes": ["A learned potential took the relaxation's first steps, and DFT finished it. No distortion of lower symmetry was looked for, except any that an order of spins or orbitals brings, so the crystal may be unstable against one.", "The values with spin–orbit coupling rest on a further run, with no atom moved. All the others leave it out.", "The hull is built from a list of measured and predicted phases of these elements, in the same method. Most of those were relaxed by a learned potential and then loosely by DFT, which in a few left the potential's cell as it was.", "In our tests the cohesive energies of 22 transition metals missed by 0.4 eV per atom on average, and a compound carries its elements' errors in proportion.", "The states at the Fermi level are averaged over about 0.1 eV.", "The formation energy is relative to bcc Ta, fcc Cu and black P (measured enthalpies usually start from red P or else from white P, which lies higher).", "Our list of phases has no other structure of this formula, so none was compared."], "structure": {"cell": {"a": 6.108, "c": 5.024}, "sites": [["Ta", "8m", 0.1644, 0.3415, 0], ["Cu", "2a", 0, 0, 0.25], ["P", "2c", 0.5, 0.5, 0.25]], "relaxed_in": "r²SCAN", "before_relaxation": {"source": "a calculated one from the Alexandria database", "space_group": "P4/mcc", "cell": {"a": 6.137, "c": 5.066}, "sites": [["Ta", "8m", 0.1656, 0.3433, 0], ["Cu", "2a", 0, 0, 0.25], ["P", "2c", 0.5, 0.5, 0.25]]}}, "values": {"formation_energy_eV_per_atom": -0.378, "energy_above_hull_meV_per_atom": 69, "cohesive_energy_eV_per_atom": 6.9, "band_gap_eV": 0.0, "states_at_fermi_level_per_eV_per_atom": 0.68, "unenhanced_sommerfeld_coefficient_mJ_per_K2_per_mol_of_atoms": 1.59, "density_g_per_cm3": 14.5, "volume_Å3_per_atom": 15.62, "magnetic_order": "none", "formation_energy_with_spin_orbit_eV_per_atom": -0.386, "band_gap_with_spin_orbit_eV": 0.0, "states_at_fermi_level_with_spin_orbit_per_eV_per_atom": 0.73, "dimensions_of_bonding": 3, "is_polar": false, "nearest_neighbours_Å": {"Cu–Cu": 2.51, "P–P": 2.51, "Ta–P": 2.59}, "neighbours": {"Ta": "2 P at 2.59 Å, 2 Cu at 2.63 Å and 11 Ta at 2.79 to 3.27 Å", "Cu": "2 Cu at 2.51 Å and 8 Ta at 2.63 Å", "P": "2 P at 2.51 Å and 8 Ta at 2.59 Å"}, "lowest_mixture_of_other_formulas": [{"formula": "Ta3P", "space_group": "P4_2/nbc", "share_of_atoms": 0.667, "formation_energy_eV_per_atom": -0.669, "structure_is_from": "the Materials Project"}, {"formula": "Ta", "space_group": "P-42_1m", "share_of_atoms": 0.167, "formation_energy_eV_per_atom": -0.01, "lies_below_the_elements_reference": true, "structure_is_from": "the Materials Project"}, {"formula": "Cu", "share_of_atoms": 0.167}], "energy_above_that_mixture_meV_per_atom": 69}, "notes_on_the_results": {"notes": ["No lower state came from starting with parallel or opposed spins."]}, "run_times": {"relaxation_and_ground_state": ["The learned potential PET-MAD, first guess at the structure, which DFT may not use (12 atoms): 10 s on 4 vCPUs (AMD EPYC).", "r²SCAN single point, 11 runs (12 atoms): from 9 s (160 k-points, light settings) to 48 s (160 k-points, spin-polarised, light settings) on 4 vCPUs (Intel Xeon), summing to 4.6 min.", "r²SCAN single point (24 atoms, 80 k-points, spin-polarised, light settings): 22 s on 16 vCPUs (Intel Xeon).", "r²SCAN relaxation, 2 runs (12 atoms): 7 s (448 k-points, 4 steps) and 17 s (200 k-points, 5 steps) on 16 vCPUs.", "r²SCAN single point with band energies (12 atoms, 250 k-points, bands at 138 k-points): 7 s on 16 vCPUs (AMD EPYC).", "r²SCAN single point with density of states (12 atoms, 108 k-points, 864-point k-mesh for the density of states): 20 s on 4 vCPUs (Intel Xeon).", "r²SCAN+SOC single point with density of states (12 atoms, 108 k-points, 864-point k-mesh for the density of states): 13 s on 16 vCPUs (AMD EPYC).", "Together these used 38 vCPU-minutes."]}}